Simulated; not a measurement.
{"series": "cyclo[CCH(O)CH2CH2CCHCH2CH]* → CCHCH2CHCCH2CH2CHO*, on the clean faces of conductors", "what_changes": "the face", "about": "These values are gathered from the members' own records, and the series may have further members that aren't given here. A pair of members is compared in the methods that have both. The methods disagree on it if two put it in opposite orders, each by more than any stated margin, and it's otherwise too close to tell if one is within that margin. Signs are counted likewise. A percentage is null where the mean size is within the margin. Agreement between methods doesn't show that they're right.", "quantities": [{"quantity": "the reaction's energy, in eV", "methods_and_checks": ["Plane-wave PAW DFT. rev-vdW-DF2 made the structures and vibrations, from starts that learned potentials proposed, and r²SCAN+rVV10, optB88-vdW and RPBE are single points on those structures. optB88-vdW is close kin to rev-vdW-DF2, so their agreement shows little, and RPBE has no dispersion, so it binds large fragments too weakly. A star marks what is adsorbed. Each fragment is alone in its cell on a clean face, where a film that grows is crowded and rough. Energies are electronic, with no zero-point energy unless they say so. Against 9 binding energies of H, O and small molecules on Ru, Rh and Ir, derived from measurements, the mean absolute error was 0.33 eV (29% of the mean size) in rev-vdW-DF2, 0.49 (43%) in r²SCAN+rVV10, 0.33 (29%) in optB88-vdW and 0.29 (25%) in RPBE. In rev-vdW-DF2, all of them were too strong. RPBE's error is mostly that of NH₃ and two alkanes, which it binds too weakly or not at all. In rev-vdW-DF2, 7 differences between them of over 0.2 eV (0.61 on average) were 25% off, and 100% had the right sign. So rev-vdW-DF2 missed our pass mark (0.2 eV and 25%, with differences under 50% off and 85% right in sign). Trends between faces are barely tested. No measured case had a halogen, a precursor or a large ligand, or was on Mo or a compound."], "members": [{"member": "Ir(111)", "rev-vdW-DF2": -0.09, "r²SCAN+rVV10": -0.24, "optB88-vdW": -0.05, "RPBE": -0.07}, {"member": "Ru(0001)", "rev-vdW-DF2": -0.59, "r²SCAN+rVV10": -0.8, "optB88-vdW": -0.46, "RPBE": -0.53}], "agreement": {"margin": 0.05, "all methods but RPBE": {"on_each_member's_sign": {"agree": 1, "disagree": 0, "too_close_to_tell": 1}, "on_each_pair's_order": {"agree": 1, "disagree": 0}}, "all methods": {"on_each_member's_sign": {"agree": 1, "disagree": 0, "too_close_to_tell": 1}, "on_each_pair's_order": {"agree": 1, "disagree": 0}}, "r²SCAN+rVV10 against rev-vdW-DF2": {"on_each_member's_sign": {"agree": 2, "disagree": 0}, "on_each_pair's_order": {"agree": 1, "disagree": 0}, "mean_difference": -0.18, "mean_absolute_difference_as_percent_of_the_mean_size": 52.9, "mean_absolute_difference_in_changes_between_members_as_percent_of_their_mean_size": 12.0}, "optB88-vdW against rev-vdW-DF2": {"on_each_member's_sign": {"agree": 1, "disagree": 0, "too_close_to_tell": 1}, "on_each_pair's_order": {"agree": 1, "disagree": 0}, "mean_difference": 0.085, "mean_absolute_difference_as_percent_of_the_mean_size": 25.0, "mean_absolute_difference_in_changes_between_members_as_percent_of_their_mean_size": 18.0}, "RPBE against rev-vdW-DF2": {"on_each_member's_sign": {"agree": 2, "disagree": 0}, "on_each_pair's_order": {"agree": 1, "disagree": 0}, "mean_difference": 0.04, "mean_absolute_difference_as_percent_of_the_mean_size": 11.8, "mean_absolute_difference_in_changes_between_members_as_percent_of_their_mean_size": 8.0}}}, {"quantity": "the barrier, as the rise from the reactants to the highest of them, the top and the products, in eV", "methods_and_checks": ["Plane-wave PAW DFT. rev-vdW-DF2 made the structures and vibrations, from starts that learned potentials proposed, and r²SCAN+rVV10, optB88-vdW and RPBE are single points on those structures. optB88-vdW is close kin to rev-vdW-DF2, so their agreement shows little, and RPBE has no dispersion, so it binds large fragments too weakly. A star marks what is adsorbed. Each fragment is alone in its cell on a clean face, where a film that grows is crowded and rough. Energies are electronic, with no zero-point energy unless they say so. Against 15 barriers of small molecules on Ru, Rh, Ir and NiAl, derived from measurements (three are those of functionals that match molecular beams, one of them RPBE), the mean absolute error was 0.41 eV (46% of the mean size) in rev-vdW-DF2, 0.50 (55%) in r²SCAN+rVV10, 0.35 (39%) in optB88-vdW and 0.16 (18%) in RPBE. On average rev-vdW-DF2 put the 7 from the gas 0.56 eV (77%) too low, the 5 splittings on the surface 0.29 eV (31%) too low and the 3 recombinations 0.28 eV (22%) too high. In rev-vdW-DF2, 29 differences between them of over 0.2 eV (0.87 on average) were 58% off, and 86% had the right sign. So rev-vdW-DF2 missed our pass mark (0.2 eV and 25%, with differences under 50% off and 85% right in sign). RPBE met it. Trends between faces are barely tested. No measured case had a halogen, a precursor or a large ligand, or was on Mo or a silicide."], "members": [{"member": "Ir(111)", "rev-vdW-DF2": 0.9, "r²SCAN+rVV10": 0.88, "optB88-vdW": 0.9, "RPBE": 0.87}, {"member": "Ru(0001)", "rev-vdW-DF2": 0.48, "r²SCAN+rVV10": 0.42, "optB88-vdW": 0.48, "RPBE": 0.45}], "agreement": {"margin": 0.05, "all methods but RPBE": {"on_each_member's_sign": {"agree": 2, "disagree": 0}, "on_each_pair's_order": {"agree": 1, "disagree": 0}}, "all methods": {"on_each_member's_sign": {"agree": 2, "disagree": 0}, "on_each_pair's_order": {"agree": 1, "disagree": 0}}, "r²SCAN+rVV10 against rev-vdW-DF2": {"on_each_member's_sign": {"agree": 2, "disagree": 0}, "on_each_pair's_order": {"agree": 1, "disagree": 0}, "mean_difference": -0.04, "mean_absolute_difference_as_percent_of_the_mean_size": 5.8, "mean_absolute_difference_in_changes_between_members_as_percent_of_their_mean_size": 9.5}, "optB88-vdW against rev-vdW-DF2": {"on_each_member's_sign": {"agree": 2, "disagree": 0}, "on_each_pair's_order": {"agree": 1, "disagree": 0}, "mean_difference": 0.0, "mean_absolute_difference_as_percent_of_the_mean_size": 0.0, "mean_absolute_difference_in_changes_between_members_as_percent_of_their_mean_size": 0.0}, "RPBE against rev-vdW-DF2": {"on_each_member's_sign": {"agree": 2, "disagree": 0}, "on_each_pair's_order": {"agree": 1, "disagree": 0}, "mean_difference": -0.03, "mean_absolute_difference_as_percent_of_the_mean_size": 4.3, "mean_absolute_difference_in_changes_between_members_as_percent_of_their_mean_size": 0.0}}}]}